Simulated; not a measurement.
{"formula": "InAlP2", "space_group": "P-4m2", "property": "refractive index and optical absorption", "method": {"name": "r²SCAN by independent particles, moved to HSE06's gap, without excitons, local fields, phonons or spin–orbit coupling", "program": "dft", "known_error": "In our tests on 54 crystals with direct gaps over 1.2 eV, it missed the refractive index measured below the gap by 3% on average, while Abbe numbers were about a quarter too high, and absorption near the edge was often only half the measured."}, "notes": ["The onsets share the error of HSE06's gap. In our tests on 150 semiconductors to which it gave 1 to 4 eV, HSE06 missed the measured gap by 0.3 eV on average, and was up to about 1 eV too narrow in ionic ones.", "Coordinates of k are in the reciprocal axes of the conventional cell.", "The remaining notes are on the crystal's structure and ground state.", "The gap in r²SCAN is typically 20 to 30% too narrow, by our tests."], "caution": "The crystal's structure or ground state is in some doubt; see the notes after the results.", "structure": {"cell": {"a": 4.016, "c": 5.693}, "sites": [["In", "1a", 0, 0, 0], ["Al", "1c", 0.5, 0.5, 0.5], ["P", "2g", 0, 0.5, 0.2725]], "relaxed_in": "r²SCAN", "starting_structure": "a calculated one, made by putting other elements into a structure from the Materials Project or the Crystallography Open Database and relaxing it with the learned potential PET-OMat"}, "values": {"refractive_index_at_long_wavelengths": 2.84, "electronic_permittivity": 8.07, "refractive_index_at_589_nm": 3.11, "refractive_index_at_589_nm_by_polarisation": {"across c": 3.11, "along c": 3.13}, "birefringence_at_long_wavelengths": 0.029, "birefringence_at_589_nm": 0.02, "abbe_number": null, "onset_of_direct_absorption_at_1_per_μm_eV": 2.52, "onset_above_band_gap_eV": 0.25, "onset_of_direct_absorption_at_10_per_μm_eV": 3.34, "direct_absorption_at_589_nm_per_μm": 0, "efficiency_of_an_ideal_solar_cell_0.5_μm_thick_by_direct_absorption_percent": 10.1}, "measured": ["Measured on AlInP2 (alloy, F-43m): refractive index 2.9251 (film, at 1735.21 nm, spectroscopic ellipsometry at 1.735 µm)."], "ground_state": {"method": "r²SCAN", "program": "dft", "energy_above_hull_meV_per_atom": 14, "magnetic_order": "none"}, "notes_on_the_results": {"notes": ["Every transition is moved up by 0.35 eV, which makes the least direct gap 2.47 eV, as in HSE06. The band gap in HSE06 is 2.27 eV, and without phonons nothing is absorbed between the two.", "The transition across r²SCAN's least direct gap, at a point near k = (0, 0, 0.06), is allowed: its Kane energy 2|p|²/m is 3.3 eV, as a mean over polarisations (5.0 across c and 0.00 along c). That is summed over the 2 transitions within about 0.03 eV of the lowest.", "Some polarisation reaches 1 per μm at 2.49 eV, and at 2.83 eV all of them do, a spread of 0.34 eV. By axis, it is first reached at 2.49 eV across c and 2.83 eV along c.", "Up to 9 eV, the mean ε₂, smoothed, has a peak of 24 at 5.1 eV.", "The mean index rises by 0.2782 from 656 to 486 nm, for an Abbe number of 7.6, which doesn't count, since the crystal absorbs at or near those wavelengths.", "Sunlight (AM1.5G) offers 9.5 mA/cm² above the band gap of 2.27 eV, of which a film 500 nm thick on a mirror, with no reflection at its front, absorbs 5.6. With only the radiative loss of a perfect absorber with that gap, a film's efficiency would be 10.1%.", "The remaining notes are on the crystal's structure and ground state.", "Another structure of this formula, one from Alexandria in space group I-42d, lies 14 meV per atom below the crystal."]}, "run_times": {"this_property": ["HSE06 single point with band energies (4 atoms, 108 k-points, bands at 2 k-points): 12 s on 16 vCPUs (Intel Xeon).", "r²SCAN single point with independent-particle optics, 2 runs (4 atoms, 245 k-points): 12 s (1 k-point for the optics, 8 empty bands) and 42 s (18 empty bands) on 4 vCPUs (Intel Xeon).", "Together these used 6.8 vCPU-minutes."]}}